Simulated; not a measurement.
{"formula": "C12H20S6", "space_group": "I4_1/a", "property": "orbital make-up of the electronic states", "method": {"name": "r²SCAN+rVV10, with Löwdin's projections of the states", "program": "our DFT code", "known_error": "In our tests on 61 crystals, our DFT code and VASP agreed within 0.05 eV on a centre and 1 point on a share nine times in ten, but another choice of orbitals often changes a share by 10 to 60% of itself, and typically moves a centre by 0.1 eV, or by 0.3 for an early metal's d and 0.7 for a metal's p."}, "notes": ["Our DFT code projects the states on free atoms' orbitals, made orthogonal by Löwdin's method, and our own script averages over energy, so counts and shares are approximate.", "A shell's centre is the mean energy of the middle 80% of its filled states, over all its element's atoms, and its marks are the means around their 10% and 90% points. Its count includes its share of the bonds, so a formally empty shell has one too.", "Energies are from the valence-band top, and states are counted down to −12 eV, or −17 for C 2p and S 3p. A shell may have gaps between its marks, so its centre is a mean and needn't be a level. Weight in a distant band can pull a mark far out, and the centre too.", "The shares of the highest filled and the lowest empty state are means over any states that are degenerate with them. Those within 0.3 eV can differ, since a flatter band nearby can outweigh that state.", "The rest of the states lies in shells that aren't named, such as most elements' outer s, or in no orbital, as between the atoms.", "The remaining notes are on the crystal's structure and ground state.", "In a crystal of molecules, the gap in r²SCAN+rVV10 was typically 35 to 45% narrower than by G₀W₀ in our tests."], "structure": {"origin_choice": 2, "cell": {"a": 8.858, "c": 20.043}, "sites": [["C", "16f", 0.0971, 0.1206, 0.1746], ["C", "16f", 0.1401, 0.4754, 0.5644], ["C", "16f", 0.1792, 0.0091, 0.2209], ["H", "16f", 0.0612, 0.0445, 0.4069], ["H", "16f", 0.0926, 0.4549, 0.7482], ["H", "16f", 0.0757, 0.4128, 0.5272], ["H", "16f", 0.1436, 0.059, 0.6517], ["H", "16f", 0.1742, 0.5002, -0.0044], ["S", "8e", 0, 0.25, 0.0191], ["S", "16f", 0.0336, 0.9912, 0.8752]], "relaxed_in": "r²SCAN+rVV10", "starting_structure": "a measured one from the Crystallography Open Database"}, "values": {"filled_shells": {"C 2p": {"electrons_per_atom": 3.2, "centre_eV": null, "lower_mark_eV": null, "upper_mark_eV": -3.4}, "H 1s": {"electrons_per_atom": 0.7, "centre_eV": -5.24, "lower_mark_eV": -9.9, "upper_mark_eV": -3.3}, "S 3p": {"electrons_per_atom": 4.1, "centre_eV": -2.9, "lower_mark_eV": -8.5, "upper_mark_eV": -0.2}}, "shares_within_0.3_eV_of_the_valence_band_top_percent": {"S 3p": 97, "C 2p": 1, "the rest": 1}, "shares_within_0.3_eV_of_the_conduction_band_bottom_percent": {"S 3p": 47, "C 2p": 11, "H 1s": 4, "the rest": 37}, "shares_of_the_highest_filled_state_percent": {"S 3p": 98, "C 2p": 1, "the rest": 1}, "shares_of_the_lowest_empty_state_percent": {"S 3p": 45, "C 2p": 12, "H 1s": 5, "the rest": 38}}, "ground_state": {"method": "r²SCAN+rVV10", "program": "our DFT code", "energy_above_hull_meV_per_atom": 104, "magnetic_order": "none"}, "notes_on_the_results": {"notes": ["Part of C 2p lies far down, among the s bands, which pull its lower mark down to −12.0 eV, and can pull its centre too, which comes out at −5.81 eV, so neither is given as a value."]}, "run_times": {"this_property": ["Our DFT code, r²SCAN+rVV10 single point with density of states (76 atoms, 3×3×3 k-mesh, 7×7×7 k-mesh for the density of states): 1.9 min on 16 vCPUs (AMD EPYC)."]}}